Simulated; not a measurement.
{"formula": "CaYV2O6", "space_group": "Pc", "property": "altermagnetism and spin splitting", "method": {"name": "r²SCAN+U (U = 1 eV on V)", "program": "dft", "known_error": "Its classing of a given order agreed with a second analysis for all 137 antiferromagnets in our tests, and r²SCAN overstated the largest splitting by 40% in the one metal that we set against photoemission (Yang et al., arXiv:2405.12575)."}, "notes": ["In the calculated order, spins are parallel out to 3.78 Å, and opposed in all of the V1–V2 pairs at 3.80 Å and in none at 3.84 Å. An element's sites are numbered as they come in the structure. The real crystal's pattern can be another.", "The remaining notes are on the crystal's structure and ground state.", "In our tests on oxides, the gap in r²SCAN with a U missed measured ones by 0.5 eV on average, and was about as often too wide as too narrow.", "r²SCAN+U can choose the wrong magnetic order, or give one to a crystal that really has none."], "structure": {"cell": {"a": 5.266, "b": 5.505, "c": 9.222, "beta": 124.51}, "sites": [["Ca", "2a", 0, 0.1959, 0], ["Y", "2a", 0.4748, 0.3154, 0.4988], ["V", "2a", 0.2383, 0.2458, 0.7497], ["V", "2a", 0.7383, 0.2465, 0.2491], ["O", "2a", 0.0943, 0.0535, 0.3006], ["O", "2a", 0.3959, 0.4566, 0.202], ["O", "2a", 0.4809, 0.0632, 0.7007], ["O", "2a", 0.573, 0.2805, 0.999], ["O", "2a", 0.8857, 0.2219, 0.4989], ["O", "2a", 0.9972, 0.4462, 0.7916]], "relaxed_in": "r²SCAN+U (U = 1 eV on V)", "starting_structure": "a guess, made by putting other elements into another crystal's structure, and relaxing or resizing it with learned potentials"}, "values": {"is_altermagnet": true, "largest_spin_moment_within_a_sphere_μB": 1.4, "wave_type": "d", "mean_splitting_in_the_top_1_eV_of_filled_states_eV": 0.047, "mean_splitting_in_the_bottom_1_eV_of_empty_states_eV": 0.03, "largest_splitting_in_those_filled_states_eV": 0.249, "is_clearly_below_other_sorts_of_order": true, "best_other_order_less_best_altermagnet_meV_per_magnetic_atom": 7.3}, "ground_state": {"method": "r²SCAN+U", "program": "dft", "energy_above_hull_meV_per_atom": 6, "magnetic_order": "antiferromagnetic"}, "notes_on_the_results": {"notes": ["It is an altermagnet, of d-wave type. No translation or inversion takes one spin's atoms to the other's, but a glide reflection does. So the two spins' bands are split, with a sign that changes across two surfaces through Γ. Of the orders that were searched, the best that isn't an altermagnet lies 12 meV per V higher. An order that alternates from cell to cell is no altermagnet. For each of the 7 distinct ways to double the cell, the one that is most like this order was also run, with no atom moved from this order's own relaxed structure. The lowest of those, which alternates across the (001) planes, lies 7.3 meV per V higher. The energy that is given for the best other order counts the lowest of the doubled cells too.", "The splittings leave out spin–orbit coupling, and are between each band and the same band of the other spin at its k-point. A mean splitting is over a mesh of 1,009 k-points that is skewed to keep off the planes where symmetry allows no splitting. The largest splitting found in the top 1 eV of the filled states is 0.25 eV, between −0.48 and −0.23 eV from the valence top, at a point near k = (0.29, 0.29, −0.29). Bands are paired in order of energy, which understates a splitting where they cross. Here k is in the reciprocal axes of the conventional cell.", "The remaining notes are on the crystal's structure and ground state.", "The crystal's structure is within 0.1 Å of space group Pmn2_1.", "The crystal lies 6 meV per atom above another structure of this formula, one built by analogy with a form of CaNdMn₂O₆, in space group P2_1."]}, "run_times": {"this_property": ["r²SCAN+U single point with band energies (20 atoms, 200 k-points, bands at 504 k-points, spin-polarised): 1.9 min on 16 vCPUs (AMD EPYC).", "r²SCAN+U single point, 8 runs (spin-polarised): from 26 s (20 atoms, 96 k-points) to 96 s (40 atoms, 48 k-points) on 16 vCPUs (AMD EPYC), summing to 8.3 min.", "Together these used 2.7 vCPU-hours."]}}